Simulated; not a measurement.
{"formula": "K6MnTe4", "space_group": "P6_3mc", "property": "effective masses", "method": {"name": "r²SCAN+rVV10 without spin–orbit coupling or phonons, as the bare bands' conductivity masses, averaged over each edge's carriers at 300 K", "program": "The DFT code and BoltzTraP2 26.3.1", "known_error": "We have no test on magnets or on bands as narrow as its holes', whose masses depend strongly on the functional, and whose real carriers often hop as small polarons."}, "notes": ["A carrier's mass is the harmonic mean over directions.", "The distance to the next band is the least at one k-point, among the states within 0.1 eV of the edge.", "Spin–orbit coupling on its heavy atoms can change the masses markedly.", "The moments are held in their order, which a real crystal may have lost at 300 K. Another order, even of nearly the same energy, can halve or double a heavy mass.", "Values are capped at 50 mₑ. A heavier mass is only rough, and the interpolation's noise can make it far too light.", "The remaining notes are on the crystal's structure and ground state.", "Without a U, the gap in r²SCAN+rVV10 of a compound with moments on an open d shell can be several times too narrow.", "r²SCAN+rVV10 can choose the wrong magnetic order, or give one to a crystal that really has none."], "values": {"electron_mass_mₑ": 0.43, "electron_masses_by_direction_mₑ": {"in the ab plane": 0.4, "along c": 0.51}, "electron_density_of_states_mass_mₑ": 0.41, "effective_density_of_conduction_states_at_300_K_per_cm3": 6.5e+18, "conduction_bottom_at": "Γ", "distance_to_the_next_conduction_band_of_its_spin_eV": 0.67, "hole_mass_mₑ": 3.0, "hole_masses_by_direction_mₑ": {"in the ab plane": "over 50", "along c": 1.0}, "hole_density_of_states_mass_mₑ": 6.4, "effective_density_of_valence_states_at_300_K_per_cm3": 4.1e+20, "valence_top_at": "Γ", "distance_to_the_next_valence_band_of_its_spin_eV": 0.06}, "structure": {"cell": {"a": 10.932, "c": 8.241}, "sites": [["K", "6c", 0.1481, 0.8519, 0], ["K", "6c", 0.4767, 0.5233, 0.3123], ["Mn", "2b", "1/3", "2/3", 0.6938], ["Te", "2b", "1/3", "2/3", 0.0299], ["Te", "6c", 0.194, 0.806, 0.5916]], "relaxed_in": "r²SCAN+rVV10", "starting_structure": "a measured one from the Crystallography Open Database"}, "ground_state": {"method": "r²SCAN+rVV10", "program": "dft", "energy_above_hull_meV_per_atom": 0, "magnetic_order": "antiferromagnetic"}, "notes_on_the_results": {"notes": ["Holes, whose edge lies at Γ: 210 mₑ in the ab plane and 1.01 along c, with a harmonic mean of 3.00. Their density-of-states mass, with all bands and valleys, is 6.43 mₑ. At the edge's own wavevector, the next band of its spin lies 0.16 eV lower. Among the states within 0.1 eV of the edge, that vertical distance falls to about 0.06 eV.", "The remaining notes are on the crystal's structure and ground state.", "The spins lie 7.5 Å or more apart and hardly couple, so they would be paramagnetic at all but the lowest temperatures."]}, "run_times": {"this_property": ["r²SCAN+rVV10 single point with band energies, 6 runs (22 atoms, 80 k-points, spin-polarised): from 43 s (bands at 1 k-point) to 5.2 min (bands at 320 k-points) on 16 vCPUs (AMD EPYC), summing to 17 min.", "BoltzTraP2, band interpolation and Boltzmann transport (22 atoms, 8 bands, 204 irreducible k-points): 3 s on 4 vCPUs (Intel Xeon).", "Together these used 4.5 vCPU-hours."]}}